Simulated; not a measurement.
{"formula": "HfS2", "space_group": "R-3m", "property": "point defect", "of": {"defect": "interstitial S"}, "method": {"name": "DD-RSH-CAM supercell at one k-point, with the atoms held where r²SCAN+rVV10 left them after a search in PBEsol, and corrected for its size", "program": "VASP 6.6.1, with our DFT code for the band gap and the permittivities, and pydefect 0.10.1 for the correction", "known_error": "This sort of defect wasn't checked systematically, but donors' levels deeper than 0.1 eV were 0.4 eV from measured ones on average, and anion vacancies' 0.2 eV."}, "notes": ["Charges from 0 to −2 were calculated, in a supercell of 48 atoms whose images lie 10.3 Å apart. There, at one mean-value k-point, away from Γ, VASP relaxed eleven defect structures with PBEsol, and then, with r²SCAN+rVV10, the best at each charge that the defect held. A relaxation stops, often at its first step in the second functional, once it is predicted to gain under 4 meV more in the first or 8 meV in the second, and that gain is counted. One that runs out of steps may have up to 50 meV left. The size correction (after Kumagai and Oba) uses a static permittivity of 5 to 36 by axis.", "Only the nearest neighbours are listed, so longer bonds may be left out.", "The remaining notes are on the crystal's structure and ground state.", "The gap in r²SCAN+rVV10 is typically 20 to 30% too narrow, by our tests."], "caution": "Some of these results are doubtful; see the notes after them.", "structure": {"cell": {"a": 3.633, "c": 18.021}, "sites": [["Hf", "3a", 0, 0, 0], ["S", "6c", 0, 0, 0.2536]], "relaxed_in": "r²SCAN+rVV10", "starting_structure": "a calculated one from the Alexandria database"}, "values": {"host_band_gap_eV": 2.03, "stable_charges": null, "transition_levels": [{"charges": "0/-2", "above_valence_band_eV": null, "below_conduction_band_eV": null}]}, "ground_state": {"method": "r²SCAN+rVV10", "program": "our DFT code", "energy_above_hull_meV_per_atom": 7, "magnetic_order": "none"}, "notes_on_the_results": {"notes": ["VASP then ran DD-RSH-CAM on two of the defect's structures and on the perfect cell, with the atoms held. Those are the states that were stable in r²SCAN or might become so, and the hybrid hasn't tested any other charge. The valence-band top is the perfect cell's highest level, moved by r²SCAN's step from its k-point to the true top, and the gap of 2.0 eV is DD-RSH-CAM's by our DFT code. These values leave out spin–orbit coupling, which hardly changes the ground state's gap. DD-RSH-CAM's share of exact exchange falls from 100% at short range to 14% at long range, which is the inverse of the crystal's electronic permittivity, and is half way between at 0.4 Å. Where a band edge is made of d levels whose shell isn't full, DD-RSH-CAM's gap can be far too wide: by 1 to 3 eV in the monoxides from MnO to NiO (Liu et al., 2020, J. Phys.: Condens. Matter 32, 015502). In our tests it is 0.7 eV too wide in TiO₂, whose shell is empty, and in LiCoO₂, whose cobalt has no moment, it is 6.5 eV where HSE06 gives 4.2.", "As the Fermi level rises through the gap, the defect's charge seems to go from 0 to −2. (0/−2) isn't settled: at a charge of −1, not every starting structure settled in the search for a distortion that traps its hole. Whatever that state's energy, the charges 0 and −2 cross 1.97 eV above the valence-band top and 0.06 eV below the conduction-band bottom. The charge of 0 may not be stable at all, since the state at a charge of −1 may lie lower. No positive state was found to be stable in the gap.", "Counting from the valence-band top, the study from r²SCAN+rVV10's energies, in HSE06's gap of 1.8 eV, has no level in the gap.", "At a charge of −2, it has 3 Hf at 2.52 Å and 3 S at 2.65 Å. At a charge of 0, it has 1 S at 2.07 Å and 1 Hf at 2.53 Å, and one S atom has moved 1.2 Å away from it.", "No run was made at a positive charge, since the search stops where PBEsol shows no level of the defect's own for more holes, so such a state isn't ruled out. Not every starting structure settled in the search for a distortion that traps a hole at a charge of −2, so a lower state at a charge of −1 may have been missed.", "The remaining notes are on the crystal's structure and ground state.", "The crystal lies 7 meV per atom above another structure of this formula, in space group P-3m1."]}, "run_times": {"this_property": ["Our DFT code, r²SCAN DFPT permittivity and Born charges with their ground state (3 atoms, 242 k-points, further k-points of its own for the field's response): 16 s on 4 vCPUs (AMD EPYC).", "Our DFT code, RPA@r²SCAN dielectric matrix at one q-point with its ground state (3 atoms, 16 k-points, 616 empty bands, 150 eV screening cutoff): 5 s on 4 vCPUs (AMD EPYC).", "Our DFT code, DD-RSH-CAM single point (3 atoms, 256 k-points): 21 s on 16 vCPUs (AMD EPYC).", "Our DFT code, DD-RSH-CAM's screened stand-in single point with band energies (3 atoms, 256 k-points, bands at 3 k-points): 23 s on 16 vCPUs (AMD EPYC).", "Our DFT code, r²SCAN single point, 2 runs (3 atoms): 3 s (196 k-points) and 4 s (500 k-points) on 4 vCPUs (AMD EPYC).", "Our DFT code, r²SCAN single point with band energies, 3 runs (3 atoms): from 5 s (196 k-points, bands at 16 k-points) to 6 s (196 k-points, bands at 99 k-points) on 4 vCPUs (AMD EPYC), summing to 16 s.", "Our DFT code, HSE06 single point with band energies (3 atoms, 256 k-points, bands at 3 k-points): 31 s on 16 vCPUs (AMD EPYC).", "Our DFT code, r²SCAN DFPT Γ-point phonons, permittivity and Born charges with their ground state (3 atoms, 242 k-points, further k-points of its own for the field's response): 21 s on 4 vCPUs (AMD EPYC).", "pydefect, finite-size charge corrections, 11 runs: 2 to 4 s each on 4 vCPUs, summing to 28 s.", "Its runs, timed or not, include those on the perfect crystal, and the semilocal search for the defect's structures."]}}